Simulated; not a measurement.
{"formula": "LiTa2SbO8", "space_group": "Cmmm", "property": "band gap", "method": {"name": "HSE06, without phonons or spin–orbit coupling, but for the values that name the coupling", "program": "dft"}, "notes": ["The change that spin–orbit coupling makes to the gap is from HSE06 made self-consistent with it."], "structure": {"cell": {"a": 6.534, "b": 6.709, "c": 6.203}, "sites": [["Li", "2a", 0, 0, 0], ["Ta", "4l", 0, 0.5, 0.2389], ["Sb", "2d", 0, 0, 0.5], ["O", "4i", 0, 0.3128, 0], ["O", "4j", 0, 0.3022, 0.5], ["O", "8o", 0.2035, 0, 0.2689]], "relaxed_in": "r²SCAN", "starting_structure": "a calculated one from the Alexandria database"}, "values": {"band_gap_eV": 4.07, "gap_type": "direct", "valence_top_at": "Γ", "conduction_bottom_at": "Γ", "least_direct_gap_eV": 4.07, "band_gap_with_spin_orbit_eV": 4.08, "least_direct_gap_with_spin_orbit_eV": 4.08}, "ground_state": {"method": "r²SCAN", "program": "dft", "energy_above_hull_meV_per_atom": 21, "band_gap_eV": 2.96, "band_gap_with_spin_orbit_eV": 2.96, "magnetic_order": "none"}, "notes_on_the_results": {"on_the_method": {"known_error": "In our tests on 35 oxides of early transition metals to which it gave over 4 eV, HSE06's gap was always wider than the measured one, mostly an edge of absorption, by 1.0 eV on average."}}, "run_times": {"this_property": ["HSE06 single point with band energies (12 atoms, 64 k-points, bands at 1 k-point): 11 s on 16 vCPUs (Intel Xeon).", "HSE06 single point (12 atoms, 32 k-points): 7 s on 16 vCPUs (Intel Xeon).", "HSE06+SOC single point (12 atoms, 32 k-points): 50 s on 16 vCPUs (Intel Xeon).", "Together these used 18 vCPU-minutes."]}}